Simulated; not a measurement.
{"material": "amorphous SiO₂/largely crystalline HfO₂ with an oxide layer of 75% Nd and 25% Mo", "family": "dipole layers between amorphous silica and largely crystalline hafnia", "design": {"dopant": "Nd", "codopant": "Mo", "share": 25}, "added_cations_1e14_per_cm2": {"Mo": 1.81, "Nd": 5.44}, "method": "Learned potentials made this structure. NEP89 quenched the two films, and PET-MAD relaxed them, and then, with every mass set to 25 u, melted the middle of the stack at 5000 K, held it at 3200 K for 4.5 ps, cooled it to 1400 K in 9 ps and then to 100 K, and relaxed it. r²SCAN in our DFT code at 500 eV (PAW, Γ point, dipole correction) then relaxed it for up to 12 steps, towards 0.12 eV/Å. Atoms tagged 0 stayed where the potentials put them, and those tagged 2 moved as one body. The undoped stacks' and crystalline oxides' values were calculated beforehand in our DFT code, with the same PAW files. A threshold shift is the vacuum step of a blank, which is the same stack with a layer of HfO₂, less this stack's. The learned potential is poor for open 4f shells, so it melted La in place of Nd, and only the DFT relaxation tells the two apart. There Nd is trivalent, with its 4f electrons held in the core, so their levels are left out of the gap.", "check_against_measurements": "This method missed its check: for six elements, differences between mean shifts were 0.32 V off, where 0.25 was allowed and predicting no change gives 0.44. That supports a large change's direction, and not its size. The other quantities are unchecked. No measured shift was compared for Mo. No measured shift was compared for Nd.", "limits": "There is no silicon channel, gate metal or fixed charge, and the layer was put at the interface by hand. The potentials have no explicit long-range electrostatics. PET-MAD's energies favour large dipoles more than r²SCAN's do, so it probably exaggerates differences between layers. The slab's free faces can set its gap. The melt's height is fixed by an assumed volume for each oxide, which the added thickness mostly repeats.", "note": "This is one small glass. Its step scatters from glass to glass by 0.6 to 1.2 V, depending on the layer, so only the mean of many is a prediction. A state's shares are as our DFT code divides it among the atoms, and another division would give other shares.", "caution": "Some of these results are doubtful; see the notes after them.", "zero_of_the_shifts": "The blank only adds HfO₂ to HfO₂, which should shift nothing, yet its vacuum step lies 0.26 ± 0.05 V from that of the stack with no layer, for an unknown cause. So the zero of these shifts is unsure by about that much, and those from the blank were mostly more negative than the measured ones.", "threshold_shift_of_all_cells_V": {"mean": -0.444, "standard_error": 0.076, "cells": 126, "mean_from_the_stack_with_no_layer": -0.181}, "r2SCAN": {"vacuum_step_hafnia_less_silica_eV": -0.411, "slab_gap_eV": 2.619, "highest_filled_state_shares": {"O": 0.95, "Si": 0.0, "Hf": 0.04, "Nd": 0.0, "Mo": 0.0}, "lowest_empty_state_shares": {"O": 0.36, "Si": 0.0, "Hf": 0.03, "Nd": 0.03, "Mo": 0.58}, "threshold_shift_V": -1.211, "largest_force_left_eV_per_angstrom": 1.042, "dopants": {"Mo": {"effective_coordination_number": 4.28, "oxygen_bond_angstrom": 1.809, "share_of_its_oxygens_on_Si": 0.11, "share_of_its_oxygens_on_Hf": 0.56}, "Nd": {"effective_coordination_number": 5.52, "oxygen_bond_angstrom": 2.392, "share_of_its_oxygens_on_Si": 0.37, "share_of_its_oxygens_on_Hf": 0.63}}, "Si_O_Si_bridges": 42, "oxygens_on_one_Si": 12, "O_O_bonds": 0}, "structure_from_the_learned_potentials": {"cell_angstrom": [10.5, 10.5, 29.0], "elements": "O Si O Si O O O Si Si Si Si O O O O O O O Si O O O O O O O O Si Si O O O Si Si Si Si O O O O O Si O Si Si O O Si O O O Si Si Si O O Si O O O O O O O O O O Si Si O O Si O O O O Hf O Hf O Hf O O O O O O O Hf O O O O Hf O Hf Hf Hf Hf Hf O O O O O O O O Hf Hf O O O O O O O O Hf Hf O O Hf O Hf O O Hf O Hf O Hf O O Hf O Hf O Hf Hf O Hf O O Nd O O O Nd Mo O Nd Nd Nd O Mo O O O O Nd O O O O O O", "tags": "11100011011101111000110011011101001011001111000111100000000100000100000112211211111112122112122122112222121111211122211212222222211211212212112211111111111111111111111", "positions_angstrom": [[10.045, 4.858, 13.537], [5.232, 1.942, 10.693], [6.449, 2.411, 9.66], [8.991, 2.382, 6.153], [5.299, 9.043, 7.053], [9.316, 6.219, 5.067], [4.578, 10.134, 14.044], [9.214, 10.082, 10.637], [4.609, 7.704, 7.636], [0.442, 4.844, 10.357], [6.5, 2.974, 13.175], [1.964, 0.19, 10.282], [9.418, 9.768, 7.415], [10.333, 0.085, 11.741], [6.944, 5.599, 9.465], [1.798, 6.32, 14.018], [4.273, 5.131, 9.446], [3.86, 3.095, 7.941], [1.38, 1.75, 6.512], [6.755, 5.609, 5.06], [10.272, 3.613, 11.225], [4.944, 7.595, 9.234], [10.026, 8.776, 5.066], [5.055, 3.831, 5.801], [7.96, 3.475, 12.594], [8.695, 0.862, 9.745], [8.08, 2.36, 7.507], [5.471, 6.146, 9.908], [0.469, 6.183, 13.112], [10.158, 7.465, 13.667], [10.437, 7.407, 7.265], [6.737, 1.538, 13.864], [5.292, 5.45, 5.734], [2.692, 6.386, 6.084], [2.805, 1.087, 9.234], [8.342, 5.941, 8.693], [5.473, 6.437, 11.478], [9.709, 5.478, 9.468], [0.071, 2.704, 6.426], [8.96, 0.892, 5.449], [1.762, 4.398, 9.476], [3.268, 9.206, 13.875], [0.852, 5.949, 11.518], [1.459, 0.292, 11.807], [9.948, 10.167, 5.917], [8.339, 5.241, 7.252], [8.464, 3.611, 5.234], [7.521, 1.522, 8.809], [8.067, 9.546, 11.629], [2.11, 9.73, 12.812], [5.409, 2.965, 11.953], [4.161, 2.634, 6.419], [5.199, 0.071, 7.568], [8.218, 5.172, 5.633], [0.951, 0.298, 5.914], [2.693, 2.35, 5.747], [10.4, 7.28, 5.634], [2.547, 5.174, 7.178], [3.906, 0.121, 8.546], [10.006, 8.954, 9.734], [8.208, 7.57, 8.534], [5.4, 6.366, 7.1], [3.919, 6.022, 5.05], [6.625, 0.3, 8.275], [1.715, 1.569, 8.076], [3.678, 2.136, 10.159], [4.995, 1.237, 6.441], [9.597, 8.398, 8.265], [3.162, 4.442, 8.505], [3.12, 7.67, 6.978], [1.366, 6.71, 5.233], [9.569, 3.518, 12.703], [5.031, 6.395, 15.483], [1.923, 9.745, 23.946], [1.924, 6.247, 23.95], [0.347, 2.594, 20.348], [4.156, 4.784, 19.757], [1.922, 2.744, 23.946], [6.796, 3.043, 18.671], [8.371, 2.48, 19.737], [4.151, 1.282, 19.665], [0.176, 6.119, 20.036], [5.516, 2.903, 20.326], [0.385, 8.53, 17.586], [8.313, 4.715, 18.551], [4.328, 4.497, 21.936], [6.992, 3.068, 16.628], [9.578, 4.503, 21.935], [3.074, 7.996, 23.521], [3.219, 9.969, 19.969], [0.529, 9.918, 20.26], [9.582, 7.995, 21.937], [5.583, 6.481, 20.236], [3.071, 0.995, 23.518], [6.849, 0.998, 22.133], [2.311, 3.123, 17.524], [0.488, 9.745, 22.416], [5.739, 6.247, 22.42], [4.1, 8.105, 19.914], [9.796, 4.245, 19.784], [9.575, 1.002, 21.934], [1.603, 4.497, 22.132], [9.614, 9.749, 23.884], [9.612, 2.75, 23.886], [5.61, 1.336, 18.31], [9.616, 6.247, 23.892], [2.95, 6.356, 20.141], [7.767, 0.176, 16.052], [1.473, 6.425, 18.459], [9.645, 0.923, 19.84], [6.853, 4.498, 22.13], [3.103, 3.022, 19.502], [6.964, 8.326, 14.402], [2.906, 5.069, 17.978], [4.324, 0.996, 21.936], [7.175, 6.246, 23.949], [4.365, 9.748, 23.894], [10.455, 0.666, 17.978], [1.639, 9.896, 18.573], [8.32, 0.997, 23.518], [7.32, 5.798, 16.09], [4.365, 6.244, 23.889], [8.324, 7.996, 23.52], [1.608, 7.996, 22.13], [3.071, 4.494, 23.52], [7.172, 2.749, 23.947], [6.855, 7.995, 22.132], [5.735, 2.748, 22.42], [7.174, 9.746, 23.947], [0.774, 7.876, 15.386], [8.414, 9.941, 19.138], [5.736, 9.746, 22.421], [0.936, 3.081, 15.838], [7.956, 7.985, 17.207], [0.486, 2.747, 22.417], [2.73, 1.071, 17.999], [8.322, 4.497, 23.52], [1.6, 0.996, 22.129], [9.13, 9.743, 17.16], [0.488, 6.248, 22.42], [5.777, 9.29, 20.215], [5.577, 4.487, 16.199], [4.33, 8.002, 21.939], [4.362, 2.746, 23.888], [5.48, 0.846, 15.914], [2.599, 1.214, 14.959], [5.539, 4.626, 18.27], [10.089, 9.542, 15.336], [5.764, 8.96, 12.004], [6.539, 7.565, 15.926], [2.69, 3.751, 13.775], [8.697, 0.083, 13.862], [4.045, 5.704, 13.277], [7.648, 7.897, 19.74], [5.403, 0.409, 11.086], [1.669, 2.435, 14.226], [0.524, 6.239, 16.571], [2.714, 8.096, 18.349], [5.835, 4.064, 14.178], [5.492, 8.678, 16.794], [9.37, 4.573, 16.375], [3.902, 7.939, 13.066], [10.064, 2.303, 13.688], [0.499, 4.142, 18.178], [2.509, 8.791, 15.24], [4.003, 3.19, 16.382], [1.704, 1.748, 12.433]]}, "structure_after_r2SCAN": {"cell_angstrom": [10.5, 10.5, 29.0], "elements": "O Si O Si O O O Si Si Si Si O O O O O O O Si O O O O O O O O Si Si O O O Si Si Si Si O O O O O Si O Si Si O O Si O O O Si Si Si O O Si O O O O O O O O O O Si Si O O Si O O O O Hf O Hf O Hf O O O O O O O Hf O O O O Hf O Hf Hf Hf Hf Hf O O O O O O O O Hf Hf O O O O O O O O Hf Hf O O Hf O Hf O O Hf O Hf O Hf O O Hf O Hf O Hf Hf O Hf O O Nd O O O Nd Mo O Nd Nd Nd O Mo O O O O Nd O O O O O O", "tags": "11100011011101111000110011011101001011001111000111100000000100000100000112211211111112122112122122112222121111211122211212222222211211212212112211111111111111111111111", "positions_angstrom": [[10.143, 4.914, 13.449], [5.225, 1.95, 10.648], [6.42, 2.428, 9.592], [8.991, 2.382, 6.153], [5.299, 9.043, 7.053], [9.316, 6.219, 5.067], [4.68, 10.26, 13.866], [9.208, 10.1, 10.627], [4.609, 7.704, 7.636], [0.471, 4.884, 10.288], [6.552, 3.16, 12.984], [1.953, 0.131, 10.21], [9.418, 9.768, 7.415], [10.342, 0.11, 11.701], [6.951, 5.605, 9.476], [1.882, 6.437, 13.858], [4.282, 5.143, 9.431], [3.86, 3.095, 7.941], [1.38, 1.75, 6.512], [6.755, 5.609, 5.06], [10.331, 3.645, 11.137], [4.949, 7.599, 9.224], [10.026, 8.776, 5.066], [5.055, 3.831, 5.801], [8.022, 3.618, 12.403], [8.688, 0.878, 9.737], [8.08, 2.36, 7.507], [5.475, 6.161, 9.912], [0.529, 6.27, 12.997], [10.175, 7.51, 13.541], [10.437, 7.407, 7.265], [6.802, 1.746, 13.704], [5.292, 5.45, 5.734], [2.692, 6.386, 6.084], [2.801, 1.079, 9.22], [8.342, 5.941, 8.693], [5.478, 6.491, 11.473], [9.73, 5.5, 9.414], [0.071, 2.704, 6.426], [8.96, 0.892, 5.449], [1.776, 4.396, 9.44], [3.356, 9.34, 13.782], [0.865, 6.021, 11.402], [1.462, 0.31, 11.727], [9.948, 10.167, 5.917], [8.339, 5.241, 7.252], [8.464, 3.611, 5.234], [7.512, 1.527, 8.799], [8.075, 9.612, 11.661], [2.153, 9.801, 12.75], [5.423, 3.061, 11.82], [4.161, 2.634, 6.419], [5.199, 0.071, 7.568], [8.218, 5.172, 5.633], [0.951, 0.298, 5.914], [2.693, 2.35, 5.747], [10.4, 7.28, 5.634], [2.547, 5.174, 7.178], [3.906, 0.121, 8.546], [9.981, 8.954, 9.739], [8.208, 7.57, 8.534], [5.4, 6.366, 7.1], [3.919, 6.022, 5.05], [6.625, 0.3, 8.275], [1.715, 1.569, 8.076], [3.659, 2.126, 10.145], [4.995, 1.237, 6.441], [9.597, 8.398, 8.265], [3.162, 4.442, 8.505], [3.12, 7.67, 6.978], [1.366, 6.71, 5.233], [9.622, 3.608, 12.596], [5.088, 6.43, 15.458], [2.243, 9.751, 23.624], [2.244, 6.253, 23.628], [0.665, 2.628, 20.018], [4.484, 4.735, 19.491], [2.242, 2.751, 23.624], [7.106, 3.027, 18.354], [8.668, 2.533, 19.457], [4.496, 1.198, 19.377], [0.51, 6.084, 19.766], [5.838, 2.88, 19.999], [0.521, 8.736, 17.201], [8.621, 4.714, 18.201], [4.648, 4.504, 21.615], [7.194, 3.153, 16.294], [9.898, 4.509, 21.614], [3.394, 8.002, 23.2], [3.51, 9.914, 19.575], [0.825, 9.958, 19.915], [9.902, 8.001, 21.615], [5.894, 6.442, 19.991], [3.39, 1.002, 23.197], [7.169, 1.004, 21.811], [2.556, 3.053, 17.298], [0.808, 9.751, 22.095], [6.059, 6.253, 22.099], [4.397, 8.06, 19.475], [10.068, 4.256, 19.499], [9.895, 1.008, 21.612], [1.923, 4.504, 21.81], [9.934, 9.755, 23.563], [9.932, 2.756, 23.564], [5.921, 1.321, 17.982], [9.936, 6.253, 23.57], [3.274, 6.322, 19.784], [7.893, 0.355, 15.819], [1.787, 6.294, 18.189], [9.948, 0.966, 19.549], [7.173, 4.505, 21.809], [3.424, 2.955, 19.215], [6.731, 8.482, 14.574], [3.241, 4.972, 17.657], [4.644, 1.003, 21.614], [7.495, 6.253, 23.628], [4.685, 9.754, 23.572], [10.732, 0.828, 17.663], [1.89, 9.907, 18.227], [8.64, 1.004, 23.196], [7.519, 5.89, 15.836], [4.685, 6.251, 23.568], [8.644, 8.002, 23.199], [1.928, 8.003, 21.808], [3.391, 4.501, 23.198], [7.492, 2.755, 23.626], [7.175, 8.002, 21.81], [6.055, 2.754, 22.098], [7.494, 9.752, 23.625], [0.855, 8.033, 15.204], [8.647, 10.092, 18.822], [6.056, 9.752, 22.099], [1.117, 3.184, 15.601], [8.199, 8.154, 16.904], [0.805, 2.754, 22.095], [3.062, 1.039, 17.657], [8.642, 4.504, 23.198], [1.919, 1.002, 21.808], [9.338, 9.959, 16.874], [0.807, 6.254, 22.099], [6.004, 9.452, 19.96], [5.709, 4.51, 16.006], [4.65, 8.009, 21.617], [4.682, 2.753, 23.567], [5.624, 1.066, 15.632], [2.748, 1.326, 14.712], [5.868, 4.631, 18.027], [10.203, 9.73, 15.0], [5.83, 9.014, 12.047], [6.669, 7.484, 16.012], [2.816, 3.854, 13.495], [8.783, 0.34, 13.688], [4.107, 5.839, 13.283], [7.695, 8.075, 19.354], [5.432, 0.43, 11.054], [1.8, 2.538, 13.988], [0.661, 6.358, 16.39], [2.822, 8.052, 18.04], [5.933, 4.304, 13.946], [5.755, 8.012, 17.524], [9.695, 4.633, 16.137], [3.964, 8.052, 12.995], [10.099, 2.384, 13.564], [0.809, 4.178, 17.894], [2.625, 8.932, 15.155], [4.279, 3.105, 16.1], [1.716, 1.808, 12.236]]}, "notes_on_the_results": {"known_limit": "Where our DFT code holds a lanthanide's 4f shell in the core, it uses pslibrary's PAW files with an added f projector. That projector was set by agreement with VASP, so a repeat in VASP isn't wholly independent. "}, "run_times": ["melt and quench of 2 cells with the learned potential PET-MAD, 64 runs (167 atoms): 3,159 to 6,174 s each on 4 vCPUs (AMD EPYC).", "r²SCAN relaxation in our DFT code, 128 runs (167 atoms): 173 to 892 s each on 16 vCPUs (AMD EPYC, Intel Xeon).", "HSE06 single point in our DFT code, 4 runs (167 atoms): 528 to 905 s each on 16 vCPUs (AMD EPYC)."]}